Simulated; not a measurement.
{"material": "amorphous InGaZnO₄", "defect": "interstitial Mg", "method": "These results are calculated by density functional theory, in the hybrid HSE06 unless a key names another functional. The film is modelled by 6 periodic cells, with no surface, which were chosen from 8 for a low energy and a wide gap. First the learned potential PET-MAD-S 1.6 quenched them from the melt at about 60 K/ps, with springs to keep hot anions from pairing. r²SCAN then aged each by keeping whichever of over 100 local disturbances lowered it, and r²SCAN+rVV10 relaxed it to zero stress. Plain r²SCAN then relaxed its atoms once more. Each site is a random hollow of a cell. The film only relaxes about the defect, and isn't melted or annealed with it, so an impurity that was there during growth may be bonded otherwise. The search can move the defect by a bond or more, and to another place at each charge. Our plane-wave PAW DFT code relaxed each charge at fixed volume and spin, first in r²SCAN (500 eV) from distorted starts and from the neighbouring charges' structures, and then in HSE06 (450 eV) from the best of those, at the k-point (¼, ¼, ¼), with Γ too for the band edges. Spin–orbit coupling and zero-point motion are left out. Charged cells have Kumagai and Oba's correction, and vertical levels that of Gake et al., both in our own code, with the film's dielectric constants from perturbation theory in r²SCAN, at Γ in one to three of its cells.", "known_error": "In our tests, mostly on vacancies, H and main-group guests in oxides and nitrides, a site's thermodynamic level in HSE06 moved by 0.05 eV in VASP at the same structures (root mean square), by 0.2 in a cell four times as large, and by 0.2 with 60% more starts, which moved a mean of six sites by 0.1. Most hardly moved, and a few by 1 eV or more. Those starts moved HSE06's vertical levels by 0.4 eV, and formation energies in both HSE06 and r²SCAN by 0.2, apart from two sites in Si₃N₄. Where we compared them, HSE06's gaps of such cells lay from about 1.5 eV under measured ones (SiO₂ and AlN) to about 1 over (Nb₂O₅), so whether a level near an edge is in a real film's gap isn't settled.", "check_against_measurements": "In HSE06, eleven vertical levels in amorphous oxides were 0.9 eV from measured absorption, photoemission and detrapping energies (root mean square), which misses our bar of 0.6, though an absorption also has the attraction that these leave out. The error in a change was 1.2 eV, against 2.1 for predicting none. HSE06's thermodynamic levels in two silicate glasses failed against redox potentials in melts: under 80% of pairs were in order, and changes were worse than predicting none. A melt compensates each charge and these cells don't, and the errors follow the defect's charge, by about 1 eV for each unit.", "definitions": "A level is the Fermi level at which two relaxed charges are equal in energy, whatever barrier lies between them. A vertical level keeps the atoms of its first charge, and has no attraction between electron and hole. Each method's edges are its own highest filled and lowest empty levels of the same cell with nothing added. They can be tail states, and they and the film's own traps can lie on the miscoordinated atoms that a fast quench leaves. U is the level at which a charge gains an electron less that at which it loses one. It is given only at sites where every carrier is on or beside the defect, and the spin on the Mg changes in both steps with no bond between anions made or broken, so its mean needn't be the difference of the mean levels. A carrier counts as spread if under about half of it lies in a sphere of 15 atoms' volume. So small a cell can't hold a shallow, hydrogen-like state. A state with no unpaired electron is spin-restricted. Each method has its own state of each charge, which is the lowest that it found, except that one with a spread carrier has to be 0.7 eV lower to count, and one with a carrier trapped elsewhere 0.5 eV. Charges that weren't tried can be lower, as the film itself can trap further carriers. A bond is any contact within 0.45 Å of the covalent radii's sum that no third atom bridges at over 80°. Formation energies have the Fermi level at the method's own valence edge, and exchange atoms with hcp Mg. They leave out what the glass itself gained, where undoing the defect shows a gain. If the Mg held all the change, its formal valence would be the charge. An atom's spin or share is that in its Voronoi cell.", "charges_tried": ["+2", "+1", "0"], "site": "5 of 6", "place_angstrom": [7.56, 10.7, 8.48], "the_host_cells_atoms_by_number_of_bonds_in_r2scan": {"Ga": {"4": 8, "5": 6, "6": 1}, "In": {"5": 9, "6": 6}, "O": {"3": 26, "4": 33, "5": 1}, "Zn": {"4": 9, "5": 6}}, "structure_before_relaxing_made_from_the_r2scan_host": {"lattice_angstrom": [[10.6, -0.059, 0.395], [-0.066, 11.175, 0.141], [0.393, 0.138, 10.858]], "positions_angstrom": {"Ga1": [1.38, 1.58, 4.5], "Ga2": [7.53, 7.0, 7.79], "Ga3": [9.62, 3.79, 11.62], "Ga4": [6.83, 8.03, 1.94], "Ga5": [9.24, 5.79, 5.77], "Ga6": [1.79, 3.6, 10.09], "Ga7": [7.7, 9.01, 9.91], "Ga8": [8.9, 9.95, 2.84], "Ga9": [10.63, 9.94, 10.48], "Ga10": [6.16, 10.02, 4.34], "Ga11": [10.18, 0.3, 7.82], "Ga12": [4.55, 5.73, 8.02], "Ga13": [0.6, 0.94, 1.08], "Ga14": [3.79, 7.86, 2.95], "Ga15": [2.96, 10.73, 3.1], "In16": [4.74, 8.88, 8.29], "In17": [4.04, 1.18, 6.01], "In18": [5.61, 6.95, 5.17], "In19": [6.97, 5.19, 2.85], "In20": [2.23, 6.42, 6.03], "In21": [8.05, 1.34, 9.71], "In22": [6.56, 4.03, 5.97], "In23": [4.73, 2.64, 8.94], "In24": [10.04, 5.07, 8.82], "In25": [2.7, 0.05, 8.93], "In26": [8.59, 1.82, 3.44], "In27": [10.65, 8.45, 7.77], "In28": [0.81, 7.82, 3.64], "In29": [9.82, 7.12, 0.9], "In30": [0.23, 4.5, 3.02], "O31": [0.6, 2.84, 11.37], "O32": [8.21, 6.08, 9.19], "O33": [2.21, 4.14, 2.46], "O34": [0.51, 6.43, 2.05], "O35": [2.48, 11.25, 4.87], "O36": [0.88, 3.6, 8.49], "O37": [1.32, 8.24, 10.39], "O38": [10.33, 5.34, 10.89], "O39": [8.12, 6.76, 2.06], "O40": [5.58, 7.15, 3.04], "O41": [2.74, 2.77, 5.14], "O42": [0.54, 1.57, 6.31], "O43": [2.83, 6.67, 3.99], "O44": [5.39, 4.55, 9.18], "O45": [3.86, 10.44, 7.25], "O46": [8.47, 1.33, 7.61], "O47": [1.84, 1.09, 2.49], "O48": [6.68, 8.7, 5.5], "O49": [3.15, 2.37, 10.46], "O50": [8.86, 3.96, 2.55], "O51": [7.97, 11.05, 4.67], "O52": [1.2, -0.35, -0.07], "O53": [6.78, 8.56, 8.34], "O54": [3.13, 1.77, 7.86], "O55": [9.65, 8.81, 4.06], "O56": [5.58, 0.54, 4.77], "O57": [8.51, 3.34, 10.25], "O58": [6.19, 5.92, 7.02], "O59": [2.16, 9.14, 2.52], "O60": [5.65, 2.38, 6.96], "O61": [4.06, 10.01, 10.06], "O62": [4.07, 7.58, 6.56], "O63": [4.29, 9.35, 4.07], "O64": [10.51, 2.56, 4.36], "O65": [3.48, 7.29, 1.2], "O66": [7.12, 10.67, 10.28], "O67": [7.86, 2.65, 5.19], "O68": [10.95, 5.73, 5.14], "O69": [5.98, 4.92, 0.96], "O70": [9.68, 0.44, 2.34], "O71": [9.35, 9.18, 1.2], "O72": [4.34, 11.2, 1.99], "O73": [1.4, 8.38, 5.66], "O74": [4.21, 7.08, 9.25], "O75": [0.95, 6.62, 7.83], "O76": [9.0, 7.33, 6.73], "O77": [7.11, 1.85, 1.99], "O78": [5.32, 4.84, 4.45], "O79": [6.61, 8.07, 11.09], "O80": [1.01, 10.21, 8.31], "O81": [9.51, 10.02, 7.08], "O82": [9.87, 11.61, 9.85], "O83": [7.02, 9.69, 2.68], "O84": [9.47, 8.56, 9.65], "O85": [2.6, 5.19, 10.42], "O86": [4.55, 2.83, 2.53], "O87": [6.02, 1.85, 10.33], "O88": [9.13, 4.42, 7.02], "O89": [7.72, 5.6, 4.8], "O90": [3.25, 4.88, 7.04], "Zn91": [2.38, 8.95, 0.52], "Zn92": [7.26, 0.97, 6.08], "Zn93": [7.14, 4.77, 10.0], "Zn94": [3.66, 4.05, 3.83], "Zn95": [3.07, 9.4, 5.75], "Zn96": [8.57, 9.28, 5.63], "Zn97": [1.99, 3.18, 6.99], "Zn98": [5.28, 6.62, 10.97], "Zn99": [5.12, -0.26, 0.12], "Zn100": [5.55, 1.21, 2.92], "Zn101": [2.28, 5.76, 1.36], "Zn102": [5.82, 2.95, 1.01], "Zn103": [2.97, 2.49, 1.53], "Zn104": [9.54, 2.65, 6.36], "Zn105": [2.14, 6.77, 9.43], "Mg106": [7.56, 10.7, 8.48]}}, "gap_in_hse06_ev": 2.5, "gap_in_r2scan_ev": 1.34, "levels": [{"charges": "+2/+1", "above_valence_edge_in_hse06_ev": null, "below_conduction_edge_in_hse06_ev": null, "notes_on_hse06": ["Here there is no value, as a carrier is spread over the cell at charge +1."]}, {"charges": "+1/0", "above_valence_edge_in_hse06_ev": null, "below_conduction_edge_in_hse06_ev": null, "notes_on_hse06": ["Here there is no value, as a carrier is spread over the cell at charge +1 and 0."]}], "states_in_hse06": [{"charge": "+2", "unpaired_electrons": 0, "lowest_of_the_charges_tried_at_fermi_levels": "throughout the gap", "formation_energy_in_r2scan_ev": -5.33, "correction_included_in_hse06_ev": 0.85, "bonds_of_the_added_Mg": "O at 1.95, O at 2.00, O at 2.00, O at 2.14, O at 2.17 Å", "unpaired_electrons_tried_in_either_method": [0], "starts": {"HSE06": 2, "r²SCAN": 6}, "largest_force_ev_per_angstrom": 0.021, "relaxed_positions_of_atoms_that_moved_over_0.15_angstrom": {"Ga4": [6.74, 7.89, 2.12], "Ga7": [7.9, 9.02, 10.53], "Ga8": [8.76, 10.01, 2.75], "Ga11": [10.35, 0.3, 7.76], "In29": [9.8, 7.04, 1.07], "O37": [1.14, 8.27, 10.42], "O40": [5.48, 7.07, 3.15], "O46": [8.17, 0.95, 7.65], "O51": [8.0, 11.03, 4.48], "O55": [9.66, 8.81, 3.83], "O66": [7.14, 10.64, 10.14], "O70": [9.59, 0.42, 2.13], "O71": [8.99, 9.12, 0.96], "O84": [9.29, 8.88, 9.33], "Zn96": [8.64, 9.25, 5.42], "Zn104": [9.59, 2.71, 6.23], "Mg106": [7.95, 10.18, 8.21]}}, {"charge": "+1", "unpaired_electrons": 1, "carriers": "some spread over the cell", "bonds_of_the_added_Mg": "O at 1.95, O at 2.00, O at 2.00, O at 2.13, O at 2.17 Å", "atoms_with_most_spin": [{"atom": "In19", "spin": 0.03, "from_the_added_atom_angstrom": 7.4, "bonds": "O at 2.12, O at 2.15, O at 2.16, O at 2.25, O at 2.28, O at 2.51 Å"}], "unpaired_electrons_tried_in_either_method": [1], "starts": {"HSE06": 3, "r²SCAN": 16}, "largest_force_ev_per_angstrom": 0.045, "relaxed_positions_of_atoms_that_moved_over_0.15_angstrom": {"Ga4": [6.73, 7.89, 2.12], "Ga7": [7.9, 9.02, 10.53], "Ga8": [8.76, 10.01, 2.75], "Ga11": [10.36, 0.31, 7.77], "In29": [9.8, 7.05, 1.07], "O37": [1.14, 8.26, 10.42], "O40": [5.48, 7.07, 3.16], "O46": [8.19, 0.96, 7.66], "O51": [8.0, 11.03, 4.49], "O55": [9.67, 8.81, 3.84], "O70": [9.59, 0.42, 2.14], "O71": [8.99, 9.13, 0.97], "O79": [6.58, 8.02, 11.23], "O84": [9.29, 8.89, 9.33], "Zn96": [8.64, 9.26, 5.43], "Mg106": [7.96, 10.19, 8.22]}}, {"charge": "0", "unpaired_electrons": 0, "carriers": "some spread over the cell", "bonds_of_the_added_Mg": "O at 1.96, O at 2.00, O at 2.02, O at 2.09 Å", "other_minima": [{"uncorrected_energy_over_this_in_hse06_ev": 0.71, "unpaired_electrons": 2}], "unpaired_electrons_tried_in_either_method": [0, 2], "starts": {"HSE06": 3, "r²SCAN": 30}, "largest_force_ev_per_angstrom": 0.017, "relaxed_positions_of_atoms_that_moved_over_0.15_angstrom": {"Ga3": [9.76, 3.94, 11.62], "Ga4": [6.83, 8.02, 2.09], "Ga7": [7.78, 8.88, 10.22], "Ga8": [8.85, 10.1, 2.83], "Ga10": [5.94, 9.89, 4.32], "Ga12": [4.58, 5.61, 8.13], "In21": [8.2, 1.27, 10.72], "In23": [4.86, 2.48, 8.92], "In26": [8.7, 1.9, 3.32], "O44": [5.45, 4.41, 9.21], "O46": [8.36, 1.16, 7.41], "O51": [8.34, 11.18, 4.46], "O53": [6.85, 8.7, 8.44], "O67": [7.85, 2.75, 5.04], "O70": [9.53, 0.54, 1.9], "O71": [9.1, 9.21, 1.12], "O77": [7.15, 1.77, 1.83], "O79": [6.56, 8.07, 11.25], "O81": [9.29, 9.99, 7.2], "O82": [9.7, 11.53, 9.8], "Zn92": [7.27, 1.03, 5.78], "Zn96": [8.63, 9.34, 5.5], "Zn100": [5.58, 1.09, 2.8], "Mg106": [7.68, 10.6, 8.23]}}]}